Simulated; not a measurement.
{"step": "Rh(acac)(CO)2* + H* → Rh(CO)2* + Hacac*", "abbreviations": {"Hacac": "acetylacetone (enol), C5H8O2", "acac": "acetylacetonate, C5H7O2"}, "face": "RhAl(110)", "about": "Part of a network of reactions for the thermal atomic layer deposition of RhAl on itself. The slab was cut from the crystal at rev-vdW-DF2's lattice (a = 2.990 Å), and is 6.4 Å thick, with its lowest 50% of atoms held and Al and Rh outermost. In rev-vdW-DF2 it had the lowest surface energy of 8 endings of 5 low-index faces that aren't polar, each in its smallest cell, at chemical potentials midway between those of the film's equilibria with its two neighbouring solids. In rev-vdW-DF2's tests of this slab with Cl, CO and an adatom, a finer k-mesh than the energies' moved an energy of adsorption by up to 0.04 eV (2.3%), a wider cell (where the site was the same) by 0.009 eV (0.5%), and more held layers by 0.06 eV (3.7%), where the percentages are of those energies' mean size.", "method": "Plane-wave PAW DFT in our DFT code. rev-vdW-DF2 made the structures and vibrations, from starts that learned potentials proposed, and r²SCAN+rVV10, optB88-vdW and RPBE are single points on those structures. optB88-vdW is close kin to rev-vdW-DF2, so their agreement shows little, and RPBE has no dispersion, so it binds large fragments too weakly. A star marks what is adsorbed. Each fragment is alone in its cell on a clean face, where a film that grows is crowded and rough. Energies are electronic, with no zero-point energy unless they say so. The slab is Al56Rh56, with its lowest 56 atoms held, in a cell of 1.77 nm² by 25 Å, with a dipole correction. Its k-mesh is 2×2 shifted for structures and 2×2 shifted for energies, which are extrapolated from a Gaussian smearing of 0.2 eV. Each energy had a search for lower electronic states. rev-vdW-DF2's also tested for a magnet, and the other methods have spin only where it found one. Wavenumbers are with the slab held still, so by the reduced mass the stretch of a bond to one of its atoms is too low, by up to about half where that atom is much the lighter. Reactants and products are each at their lowest found, and apart, from runs that aren't among those timed here. For a metal complex that any cycle doses, a whole silane, H2, O2, O3 and N2O, that is only among the forms in which it lands from the gas. Atoms count as bonded within 1.22 times the sum of their covalent radii plus 0.1 Å, and hollows of different stacking aren't told apart.", "search": "The learned potential PET-MAD began 32 scans, and refined the lowest, which it also tried at 24 other places. Another learned potential climbed from 32 copies of the lowest tops. DFT tried 2 of the lowest paths, and a lower one may exist. Moves between sites and conformers are taken to be faster than the step. One calculator jumped between all these structures, which is the likely cause of any warning on its trajectory's energy.", "known_errors": ["Against 15 barriers of small molecules on Ru, Rh, Ir and NiAl, derived from measurements (three are those of functionals that match molecular beams, one of them RPBE), the mean absolute error was 0.41 eV (46% of the mean size) in rev-vdW-DF2, 0.50 (55%) in r²SCAN+rVV10, 0.35 (39%) in optB88-vdW and 0.16 (18%) in RPBE. On average rev-vdW-DF2 put the 7 from the gas 0.56 eV (77%) too low, the 5 splittings on the surface 0.29 eV (31%) too low and the 3 recombinations 0.28 eV (22%) too high. In rev-vdW-DF2, 29 differences between them of over 0.2 eV (0.87 on average) were 58% off, and 86% had the right sign. So rev-vdW-DF2 missed our pass mark (0.2 eV and 25%, with differences under 50% off and 85% right in sign). RPBE met it. Trends between faces are barely tested. No measured case had a halogen, a precursor or a large ligand, or was on Mo or a silicide.", "In all 26 whole reactions that were checked against tabulated enthalpies (of metal halides, carbonyls and RuO₄), all four methods put the way from the gaseous precursor to the film too far uphill, by a mean 1.6 to 1.9 eV a molecule (47% to 57% of the mean size). Their spread doesn't show this error, and how it's shared among the steps is unknown.", "A random 162 steps were searched again on PET-MAD alone, about three times as hard and from another seed. In rev-vdW-DF2 its top was over 0.1 eV lower (about 14% of a typical barrier) in 24, and that much higher in 11. Only 10 of the lower ones were converged saddles that lead to the products, and those were at most 0.5 eV lower.", "As a test of the program alone, VASP made r²SCAN+rVV10 single points on the same structures for 1099 steps of smaller fragments without spin. Its barriers differed from our DFT code's by a mean 0.004 eV (0.6% of their mean size), and by at most 0.03."], "outcome": "The top is a saddle that was converged on DFT's forces, with a negative curvature along its mode. DFT relaxations from its two sides gave the structures before and after it. Those could stop at 0.05 eV/Å, so either may be a shelf and no true minimum. It's the highest point of a path of several stages, not all of which DFT followed.", "top_above_the_reactants_eV": {"rev-vdW-DF2": 1.31, "r²SCAN+rVV10": 1.58, "optB88-vdW": 1.18, "RPBE": 0.26, "range": "1.32 eV, 122% of their mean size (0.40 eV without RPBE)"}, "reaction_energy_eV": {"rev-vdW-DF2": -0.13, "r²SCAN+rVV10": 0.03, "optB88-vdW": -0.15, "RPBE": -0.18, "range": "0.21 eV, 171% of their mean size (0.18 eV without RPBE)", "signs": "too near zero to tell"}, "rates": {"about": "By transition-state theory, at kT/h over the highest in free energy of the top and the two sides, with no tunnelling, diffusion or count of equivalent paths. Where two fragments meet, a constant is per site, and is to be multiplied by both coverages. The adsorbate's atoms vibrate harmonically on a rigid slab, with imaginary modes and those under 50 cm⁻¹ raised to that, which understates the entropy of what is loosely bound.", "°C": [200, 300, 400], "forward": {"rev-vdW-DF2_zero_point_change_to_the_top_eV": 0.14, "rev-vdW-DF2_prefactor_over_the_top_at_300_°C_per_s": "6.1e+14", "log10_rate_constant_per_s": {"rev-vdW-DF2": [-0.7, 2.0, 4.0], "r²SCAN+rVV10": [-3.7, -0.4, 1.9], "optB88-vdW": [0.6, 3.1, 4.9], "RPBE": [10.5, 11.3, 11.8], "range": [14.2, 11.7, 9.9], "range_without_RPBE": [4.3, 3.5, 3.0]}}, "backward": {"rev-vdW-DF2_zero_point_change_to_the_top_eV": 0.02, "rev-vdW-DF2_prefactor_over_the_top_at_300_°C_per_s": "8.7e+14", "log10_rate_constant_per_s": {"rev-vdW-DF2": [-0.7, 2.1, 4.1], "r²SCAN+rVV10": [-1.9, 1.1, 3.2], "optB88-vdW": [0.4, 3.0, 4.8], "RPBE": [10.0, 10.9, 11.6], "range": [11.9, 9.8, 8.4], "range_without_RPBE": [2.3, 1.9, 1.6]}}}, "in_rev-vdW-DF2": {"apart": {"Rh(acac)(CO)2*": "Rh to 1 Al and 2 Rh; C to 1 Rh (×4); O to 1 Al", "H*": "H to 1 Al and 2 Rh", "Rh(CO)2*": "Rh to 2 Al and 2 Rh; C to 1 Rh (×2)", "Hacac*": "C to 1 Rh (×3); O to 1 Al (×2)"}, "along_the_path": {"before": {"eV_against_the_top_on_the_structures_mesh": -0.43, "parting_Rh1–O7_Å": 2.44, "forming_O7–H20_Å": 1.01, "bonded": "Rh to 1 Al and 2 Rh; O to 1 Al; C to 1 Rh (×2)"}, "top": {"eV_against_the_top_on_the_structures_mesh": 0.0, "parting_Rh1–O7_Å": 2.86, "forming_O7–H20_Å": 1.03, "bonded": "Rh to 1 Al and 2 Rh; C to 1 Rh (×2)"}, "after": {"eV_against_the_top_on_the_structures_mesh": -0.44, "parting_Rh1–O7_Å": 4.1, "forming_O7–H20_Å": 1.0, "bonded": "Rh to 1 Al and 2 Rh; O to 1 Al; C to 1 Rh (×2)"}}, "at_the_top": {"bonds_to_the_slab_Å": {"Rh1–Al(s)": [2.4], "Rh1–Rh(s)": [2.77, 2.81], "C16–Rh(s)": [1.99], "C18–Rh(s)": [2.0]}, "own_bonds_Å": {"C2–C6": 1.49, "C6–O7": 1.33, "C6–C8": 1.38, "C8–C10": 1.43, "C10–C11": 1.5, "C10–O15": 1.27, "Rh1–C16": 1.99, "C16–O17": 1.19, "Rh1–C18": 1.98, "C18–O19": 1.19}, "bader_charge_e": -0.87, "bader_charges_e": {"Rh1": -0.17, "C2": 0.03, "C6": 0.6, "O7": -1.13, "C8": -0.02, "C10": 0.81, "C11": -0.0, "O15": -1.16, "C16": 0.76, "O17": -1.12, "C18": 0.78, "O19": -1.1}, "work_function_eV": {"clean": 5.02, "with_it": 4.39}, "d_band_centre_of_the_bonded_atoms_when_clean_eV": -1.62, "largest_move_of_a_slab_atom_Å": 0.21, "wavenumbers_cm-1": "35i 19 35 52 57 69 75 76 90 103 119 130 157 167 187 206 220 226 341 361 374 395 403 417 444 501 530 539 625 630 774 914 925 989 993 1001 1004 1019 1161 1240 1298 1336 1355 1402 1412 1420 1423 1453 1526 1603 1745 1774 2640 2908 2946 2982 3002 3045 3059 3126", "structure_Å": "Rh1 0.00 0.00 2.01; C2 -1.30 -0.83 5.61; H3 -0.30 -0.98 5.16; H4 -1.38 0.23 5.90; H5 -1.38 -1.46 6.50; C6 -2.34 -1.16 4.60; O7 -2.38 -0.34 3.56; C8 -3.19 -2.25 4.69; H9 -3.12 -2.90 5.56; C10 -4.12 -2.55 3.65; C11 -5.01 -3.75 3.76; H12 -4.82 -4.34 4.66; H13 -6.06 -3.43 3.74; H14 -4.86 -4.39 2.86; O15 -4.21 -1.82 2.61; C16 -0.36 -1.95 1.93; O17 -0.34 -2.67 2.88; C18 1.98 0.00 2.03; O19 2.63 -0.06 3.02; H20 -3.13 -0.71 2.95; Al(s) -0.59 0.99 -0.09; Rh(s) -0.55 -1.78 -0.04; Rh(s) 1.98 0.06 0.02"}}, "notes": ["Whatever has over nine atoms other than H is in a wider cell than the rest. Each energy is taken against its own cell's clean slab."], "run_times": ["a search for a fragment's poses with the learned potential PET-MAD (131 atoms): 3,112 s on 16 vCPUs (Intel Xeon).", "a search for a step's saddles with the learned potential PET-MAD (132 atoms): 2,804 s on 16 vCPUs (AMD EPYC).", "rev-vdW-DF2 search for a saddle and its ends in our DFT code, with the learned potential PET-MAD choosing the steps (132 atoms): 3,015 s on 16 vCPUs (Intel Xeon).", "rev-vdW-DF2 relaxation of a slab in our DFT code (112 atoms): 67 s on 16 vCPUs (AMD EPYC).", "rev-vdW-DF2 single point on a slab in our DFT code, with a search for lower electronic states, 3 runs (112 to 132 atoms): 44 to 496 s each on 16 vCPUs (AMD EPYC).", "r²SCAN+rVV10 single point on a slab in our DFT code, with a search for lower electronic states, 2 runs (112 to 132 atoms): 170 to 207 s each on 16 vCPUs (AMD EPYC).", "optB88-vdW single point on a slab in our DFT code, with a search for lower electronic states, 2 runs (112 to 132 atoms): 53 to 58 s each on 16 vCPUs (AMD EPYC).", "RPBE single point on a slab in our DFT code, with a search for lower electronic states, 2 runs (112 to 132 atoms): 45 to 63 s each on 16 vCPUs (AMD EPYC, Intel Xeon).", "searches for saddles and their ends with a learned potential, and not DFT (132 atoms): 36 s on one shared H100.", "rev-vdW-DF2 force constants of an adsorbate by finite differences in our DFT code, 4 runs (132 atoms): 826 to 1,180 s each on 16 vCPUs (AMD EPYC, Intel Xeon)."]}